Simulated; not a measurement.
{"step": "SiH2I* → SiH2* + I*", "face": "C49-TiSi₂(021)", "about": "Part of a network of reactions for the thermal atomic layer deposition of TiSi2 on itself. The slab was cut from the crystal at rev-vdW-DF2's lattice (a = 3.537, b = 13.585, c = 3.572 Å), and is 8.6 Å thick, with its lowest 56% of atoms held and Si outermost. In rev-vdW-DF2 it had the lowest surface energy, by only 0.1%, of 34 endings of 9 low-index faces that aren't polar, each in its smallest cell, at chemical potentials midway between those of the film's equilibria with its two neighbouring solids. In rev-vdW-DF2's tests of this slab with Cl, CO and an adatom, a finer k-mesh than the energies' moved an energy of adsorption by up to 0.010 eV (0.7%), a wider cell (where the site was the same) by 0.01 eV (0.8%), and more held layers by 0.04 eV (3.3%), where the percentages are of those energies' mean size. By rev-vdW-DF2's static energies this ending would take up more Si even at the film's Si-poor limit, so a lone fragment here binds to a face that would probably be partly covered. The solid TiSi2 of a cycle's reactions is the usual form, against which this one's static energy is -0.015 eV an atom in rev-vdW-DF2. The film is taken to be this form of the crystal, though it may grow in another, or be amorphous.", "method": "Plane-wave PAW DFT in our DFT code. rev-vdW-DF2 made the structures and vibrations, from starts that learned potentials proposed, and r²SCAN+rVV10, optB88-vdW and RPBE are single points on those structures. optB88-vdW is close kin to rev-vdW-DF2, so their agreement shows little, and RPBE has no dispersion, so it binds large fragments too weakly. A star marks what is adsorbed. Each fragment is alone in its cell on a clean face, where a film that grows is crowded and rough. Energies are electronic, with no zero-point energy unless they say so. The slab is Ti30Si60, with its lowest 50 atoms held, in a cell of 1.36 nm² by 25 Å, with a dipole correction. Its k-mesh is 2×2 shifted for structures and 3×3 for energies, which are extrapolated from a Gaussian smearing of 0.2 eV. Each energy had a search for lower electronic states. rev-vdW-DF2's also tested for a magnet, and the other methods have spin only where it found one. Wavenumbers are with the slab held still, so by the reduced mass the stretch of a bond to one of its atoms is too low, by up to about half where that atom is much the lighter. Reactants and products are each at their lowest found, and apart, from runs that aren't among those timed here. Atoms count as bonded within 1.22 times the sum of their covalent radii plus 0.1 Å, and hollows of different stacking aren't told apart.", "search": "The learned potential PET-MAD began 18 scans and 40 guesses with the bonds half made, and refined the lowest, which it also tried at 24 other places. Another learned potential climbed from 32 copies of the lowest tops. DFT tried 3 of the lowest paths, and a lower one may exist. Moves between sites and conformers are taken to be faster than the step. One calculator jumped between all these structures, which is the likely cause of any warning on its trajectory's energy.", "known_errors": ["Against 15 barriers of small molecules on Ru, Rh, Ir and NiAl, derived from measurements (three are those of functionals that match molecular beams, one of them RPBE), the mean absolute error was 0.41 eV (46% of the mean size) in rev-vdW-DF2, 0.50 (55%) in r²SCAN+rVV10, 0.35 (39%) in optB88-vdW and 0.16 (18%) in RPBE. On average rev-vdW-DF2 put the 7 from the gas 0.56 eV (77%) too low, the 5 splittings on the surface 0.29 eV (31%) too low and the 3 recombinations 0.28 eV (22%) too high. In rev-vdW-DF2, 29 differences between them of over 0.2 eV (0.87 on average) were 58% off, and 86% had the right sign. So rev-vdW-DF2 missed our pass mark (0.2 eV and 25%, with differences under 50% off and 85% right in sign). RPBE met it. Trends between faces are barely tested. No measured case had a halogen, a precursor or a large ligand, or was on Mo or a silicide.", "A random 162 steps were searched again on PET-MAD alone, about three times as hard and from another seed. In rev-vdW-DF2 its top was over 0.1 eV lower (about 14% of a typical barrier) in 24, and that much higher in 11. Only 10 of the lower ones were converged saddles that lead to the products, and those were at most 0.5 eV lower.", "As a test of the program alone, VASP made r²SCAN+rVV10 single points on the same structures for 1099 steps of smaller fragments without spin. Its barriers differed from our DFT code's by a mean 0.004 eV (0.6% of their mean size), and by at most 0.03."], "outcome": "The top is a saddle that was converged on DFT's forces, with a negative curvature along its mode. DFT relaxations from its two sides gave the structures before and after it. Those could stop at 0.05 eV/Å, so either may be a shelf and no true minimum.", "top_above_the_reactants_eV": {"rev-vdW-DF2": 0.34, "r²SCAN+rVV10": 0.4, "optB88-vdW": 0.45, "RPBE": 0.65, "range": "0.31 eV, 67% of their mean size (0.11 eV without RPBE)"}, "reaction_energy_eV": {"rev-vdW-DF2": -0.51, "r²SCAN+rVV10": -0.63, "optB88-vdW": -0.41, "RPBE": -0.27, "range": "0.36 eV, 79% of their mean size (0.22 eV without RPBE)", "signs": "agree"}, "rates": {"about": "By transition-state theory, at kT/h over the highest in free energy of the top and the two sides, with no tunnelling, diffusion or count of equivalent paths. Where two fragments meet, a constant is per site, and is to be multiplied by both coverages. The adsorbate's atoms vibrate harmonically on a rigid slab, with imaginary modes and those under 50 cm⁻¹ raised to that, which understates the entropy of what is loosely bound.", "°C": [200, 300, 400], "forward": {"rev-vdW-DF2_zero_point_change_to_the_top_eV": -0.05, "rev-vdW-DF2_prefactor_over_the_top_at_300_°C_per_s": "5.0e+12", "log10_rate_constant_per_s": {"rev-vdW-DF2": [9.5, 10.1, 10.5], "r²SCAN+rVV10": [8.9, 9.6, 10.1], "optB88-vdW": [8.3, 9.1, 9.7], "RPBE": [6.3, 7.4, 8.2], "range": [3.2, 2.7, 2.3], "range_without_RPBE": [1.2, 1.0, 0.8]}}, "backward": {"rev-vdW-DF2_zero_point_change_to_the_top_eV": -0.02, "rev-vdW-DF2_prefactor_over_the_top_at_300_°C_per_s": "8.0e+12", "log10_rate_constant_per_s": {"rev-vdW-DF2": [4.0, 5.6, 6.7], "r²SCAN+rVV10": [2.1, 4.0, 5.3], "optB88-vdW": [3.9, 5.5, 6.6], "RPBE": [3.2, 5.0, 6.2], "range": [1.9, 1.6, 1.4], "range_without_RPBE": [1.9, 1.6, 1.4]}}}, "in_rev-vdW-DF2": {"apart": {"SiH2I*": "Si to 1 Si and 1 Ti; H to 1 Ti", "I*": "I to 1 Si and 1 Ti", "SiH2*": "Si to 2 Si and 2 Ti; H to 1 Ti"}, "along_the_path": {"before": {"eV_against_the_top_on_the_structures_mesh": -0.14, "parting_Si1–I4_Å": 2.58, "bonded": "Si to 1 Si and 1 Ti; H to 1 Ti; I to 1 Si and 1 Ti"}, "top": {"eV_against_the_top_on_the_structures_mesh": 0.0, "parting_Si1–I4_Å": 3.1, "bonded": "Si to 1 Si and 1 Ti; H to 1 Ti; I to 1 Si and 1 Ti"}, "after": {"eV_against_the_top_on_the_structures_mesh": -0.84, "parting_Si1–I4_Å": 5.05, "bonded": "Si to 4 Si and 2 Ti; H to 1 Ti; I to 1 Si and 1 Ti"}}, "at_the_top": {"bonds_to_the_slab_Å": {"Si1–Si(s)": [2.25], "Si1–Ti(s)": [2.62], "H2–Ti(s)": [1.91], "I4–Si(s)": [2.66], "I4–Ti(s)": [3.02]}, "own_bonds_Å": {"Si1–H2": 1.59, "Si1–H3": 1.49, "Si1–I4": 3.1}, "bader_charge_e": -0.71, "bader_charges_e": {"Si1": 0.91, "H2": -0.63, "H3": -0.61, "I4": -0.38}, "work_function_eV": {"clean": 4.95, "with_it": 4.49}, "d_band_centre_of_the_bonded_atoms_when_clean_eV": 1.01, "largest_move_of_a_slab_atom_Å": 0.36, "wavenumbers_cm-1": "123i 49 62 102 167 329 394 438 568 1250 1418 2153", "structure_Å": "Si1 0.00 0.00 1.22; H2 1.32 0.80 0.81; H3 -0.26 0.30 2.66; I4 2.31 -2.02 1.68; Ti(s) 0.84 1.06 -1.02; Si(s) -1.11 -1.15 -0.36; Ti(s) 3.45 -1.27 -1.01; Si(s) 1.65 -3.38 -0.51"}}, "run_times": ["a search for a fragment's poses with the learned potential PET-MAD (94 atoms): 211 s on 16 vCPUs (AMD EPYC).", "a search for a step's saddles with the learned potential PET-MAD (94 atoms): 1,410 s on 16 vCPUs (Intel Xeon).", "rev-vdW-DF2 search for a saddle and its ends in our DFT code, with the learned potential PET-MAD choosing the steps (94 atoms): 578 s on 16 vCPUs (AMD EPYC).", "rev-vdW-DF2 relaxation of a slab in our DFT code (90 atoms): 52 s on 16 vCPUs (Intel Xeon).", "rev-vdW-DF2 single point on a slab in our DFT code, with a search for lower electronic states, 3 runs (90 to 94 atoms): 31 to 283 s each on 16 vCPUs (AMD EPYC, Intel Xeon).", "r²SCAN+rVV10 single point on a slab in our DFT code, with a search for lower electronic states, 2 runs (90 to 94 atoms): 119 to 152 s each on 16 vCPUs (AMD EPYC).", "optB88-vdW single point on a slab in our DFT code, with a search for lower electronic states, 2 runs (90 to 94 atoms): 33 to 53 s each on 16 vCPUs (AMD EPYC).", "RPBE single point on a slab in our DFT code, with a search for lower electronic states, 2 runs (90 to 94 atoms): 38 to 44 s each on 16 vCPUs (AMD EPYC).", "searches for saddles and their ends with a learned potential, and not DFT (94 atoms): 6 s on one shared H100.", "rev-vdW-DF2 force constants of an adsorbate by finite differences in our DFT code (94 atoms): 243 s on 16 vCPUs (AMD EPYC)."]}